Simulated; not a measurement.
{"property": "adsorption energy beyond DFT", "adsorbate": "AlCl3", "adsorbate_name": "aluminium trichloride", "adsorbate_formula": "AlCl3", "surface": "TiN(111), with a full layer of O in the places of the next N, and H on one O in three", "series": ["Adsorption of the methylaluminium chlorides on TiN(111), with a full layer of O in the places of the next N, and H on one O in three, changing the number of Cl", "Adsorption of compounds of Al on TiN(111), with a full layer of O in the places of the next N, and H on one O in three, changing the ligands", "Adsorption of AlCl3 on the metals, nitrides and oxides that meet in selective deposition, changing the surface", "Adsorption of AlCl3 on TiN(111), changing how the surface is ended"], "definition": "The energy of the slab with one adsorbate, less those of the relaxed clean slab and the free adsorbate, so that a negative one means binding. It has no zero-point, thermal or spin–orbit term.", "slab": "The slab was cut from the bulk crystal, with 7 atomic layers, of which 4 are Ti. The lowest 3 are held at the bulk's places. A held layer of O covers its back. Its cell has 48 Ti, 36 N, 24 O and 4 H, and one adsorbate on one side, which is 1.08 per nm².", "structures": "A value beyond DFT is from single points in our DFT code on r²SCAN+rVV10's lattice and structures, and not at its own minimum. The structure with the adsorbate is the lowest found in which it stays whole, from poses that learned potentials proposed. Its Al is bonded to 1 O of the surface. It accepts 3 hydrogen bonds.", "methods": {"RPA": "Exact exchange and the RPA's correlation on PBEsol's orbitals, with PAW, cutoffs of 570 eV for the orbitals and 200 eV for the response, and our DFT code's own corrections for that cutoff and for the mesh. It takes the whole slab, without spin, in a cell 26 Å high, with a shifted 2×2 mesh, and the free adsorbate in a box. The slab has Fermi–Dirac smearing of 0.1 eV.", "the functionals": "Plane-wave PAW DFT in our DFT code, with a dipole correction and Gaussian smearing of 0.2 eV, extrapolated to none. r²SCAN+rVV10 relaxed the slabs at a cutoff of 570 eV with a shifted 2×2 mesh, and their energies are single points with a shifted 3×3 mesh. rev-vdW-DF2 and vdW-DF2 each relaxed the lowest structure and its references again, with no search of its own (so a looser form may be lower in it) and with the slab scaled to its own lattice, at 510 eV (570 for vdW-DF2). VASP 6.6.1 repeated the main single points at 600 eV, from two starts of the spins and with a free moment. In at least one of VASP's single points the second start didn't finish, so the first was taken. The free adsorbate is in a box, at Γ with 0.01 eV of smearing. Our DFT code's cutoffs are the middle of a smooth edge, and its single points have its search for lower electronic states. The slab's runs have no spin."}, "known_errors": {"beyond DFT": "This sort of face and adsorbate is unchecked against measurements. In tests of convergence alone, a finer mesh or a higher response cutoff moved the RPA by 0.01 eV (1%) on average.", "the functionals": "This sort of face wasn't checked against measurements. On others r²SCAN+rVV10 mostly bound small adsorbates too strongly, with mean errors of 23% for atoms, radicals and CO on bare metals, 31% for other molecules there and 41% on bare conducting compounds. Against the RPA on its own structures, on Cu, Ru, Mo and TiN, r²SCAN+rVV10 bound molecules more strongly by 0.42 eV on average (44%, in 38 cases), and atoms and radicals by 0.45 eV (12%, in 17). rev-vdW-DF2 did so by 21% and 13%. In 70 random cases, two searches that were at least as thorough as this one differed by over 0.05 eV in five (by up to 1.2 eV, or about 50%), and in a sixth only one of them found a minimum with the molecule whole. So a lower structure is missed in a few per cent or more. In 25 cases, 1.3 to 2 times the area moved the energy by 0.02 eV on average (1%), and 0.19 at most. On ten metallic faces two more held layers moved CO's and O's energies by 0.06 eV on average (2%), and by 0.13 at most."}, "notes": ["The full, ordered layer is an idealised ending.", "The energies count from a single molecule, but its vapour can be largely dimers or larger clusters, from which it would bind less strongly."], "adsorption_energy_eV": {"RPA": -2.27, "r²SCAN+rVV10": -2.54, "rev-vdW-DF2": -2.32, "vdW-DF2": -2.06}, "agreement": "All the methods agree on the sign.", "structure": {"about": "In Å, from the slab's nearest atom, with z along the outward normal.", "cell_ang": [[10.347, 0.0, 0.0], [-5.174, 8.961, 0.0], [0.0, 0.0, 31.0]], "adsorbate": ["Al 0.00 0.00 1.81", "Cl 1.60 -1.20 2.59", "Cl -1.84 -0.80 2.60", "Cl 0.23 1.99 2.60"], "nearest_atoms_of_the_slab": ["O 0.00 0.00 0.00", "H 0.03 2.89 0.84", "H 2.48 -1.48 0.83", "H -2.52 -1.42 0.84", "O -2.60 -1.51 -0.15", "O 2.60 -1.50 -0.15", "O 0.00 3.00 -0.15", "Ti -1.71 0.05 -1.25", "Ti 0.81 -1.51 -1.26", "Ti 0.91 1.46 -1.25", "O -2.58 1.49 -0.22", "O -0.01 -2.98 -0.22", "O 2.58 1.48 -0.22"]}, "run_times": ["the RPA on PBEsol's orbitals, in our DFT code (116 atoms): 215 s on one H100.", "the RPA on PBEsol's orbitals, in our DFT code (112 atoms): 184 s on one H200.", "the RPA on PBEsol's orbitals, for the free adsorbate, in our DFT code (4 atoms): 21 s on one H100."]}